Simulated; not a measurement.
{"material": "amorphous Nb₂Sr₂O₇ on Si", "family": "amorphous insulators on silicon, germanium and other cubic channels", "design": {"channel": "Si", "host": "Sr", "guest": "Nb", "share": 0.5, "nitrogen": 0}, "what": "one periodic stack of amorphous Nb₂Sr₂O₇ and Si(001), with two interfaces", "formula": "Nb20Sr20O86Si88", "method": "A stack is periodic, with two abrupt interfaces on Si(001), and has no native oxide, interlayer, hydrogen or fixed charge. The insulator has just enough extra anions to take the electrons of the faces' cut bonds. The insulator was melted and quenched between the faces by the learned potential PET-MAD, with every mass set to 25 u, under restraints that keep the channel whole, its back bonds free of anions, the anions apart and the film unpolarised. Then r²SCAN relaxed it for up to about eight steps at one k-point, with the channel's inner planes held, and lined up the two sides by the potentials at their atoms. The insulator's edges are medians over 6 cells of the glass alone, which PET-MAD quenched and r²SCAN relaxed. They are from PBE0 with 1/ε∞ of exact exchange, in one snapshot of PET-MAD's zero-point and 300 K vibrations. The channel's edges are HSE06's at r²SCAN's lattice, with the valence edge raised as spin–orbit coupling raises r²SCAN's. The code is our DFT code, but for the channel's lattice and spin–orbit shift and the glass's ε∞, which are VASP's.", "check_against_measurements": {"summary": "This method failed its check, against internal photoemission from one group on 12 channels and photoemission from seven groups on silicon. Between channels, a change in the insulator's conduction edge over the channel's valence edge was 0.68 eV off (root mean square), where 0.5 was allowed and predicting no change gives 0.70. A change of insulator was 0.69 eV off for electrons, against 0.64, and 0.87 for holes, against 0.92. Without silica, both were about twice as far off as predicting no change. Against internal photoemission, the conduction edges of insulators other than silica lay 0.5 eV too low on silicon, on average, and 0.5 eV too high on germanium. Barriers for holes were 0.7 eV too high on average, and Al₂O₃'s and HfO₂'s on silicon 0.9 to 2.3 eV too high. Nine of the alloy channels weren't compared, SiGe among them. The channel's gap, which the barrier for electrons subtracts, is unchecked, as are the density, the permittivity and the bonds.", "properties": {}}, "caveats": ["The potential feels no long-range field, and it sets where the ions near the interface end up, and so the interface's dipole. Melting eight pairs again in r²SCAN moved their mean barriers by up to 0.7 eV, and the standard errors leave that out.", "A stack has a gap if r²SCAN gives it over 0.3 eV at its one k-point. The others are averaged in, and the mean is unsound if they are the majority.", "By our own rule, a cell is partly crystallised if its cations' strongest Bragg peak is over half a perfect crystal's. Glassy ones have 0.15 to 0.4 of it, and some lie between.", "The hybrid's gaps of these glasses can miss those of real films by about 2 eV either way. Silica's is 9.9 eV against a measured 8.9 (Afanas'ev and Stesmans, 2000)."], "this_stack": {"electron_barrier_ev": 1.319, "hole_barrier_ev": 3.472, "r2scan_gap_at_one_k_point_ev": 1.057}, "mean_of_all_stacks": {"electron_barrier_ev": 0.936, "hole_barrier_ev": 3.854, "percent_with_a_gap": 90.0}, "partly_crystallised": false, "strongest_bragg_peak_of_the_cations": 0.259, "mean_atom_of_the_channel_faces": {"bonds_to_insulator_anions": 2.0, "bonds_to_insulator_cations": 0.0, "bonds_along_the_face": 0.0, "share_with_under_four_bonds": 0.0}, "largest_force_left_ev_angstrom": 0.119, "quench_ps": 13.8, "structure_from_learned_potential": {"lattice_angstrom": [[10.88, 0.0, 0.0], [0.0, 10.88, 0.0], [0.0, 0.0, 34.6]], "sites_fractional": [["Si", 0.0224, 0.0131, 0.3905], ["Si", 0.2291, 0.2186, 0.3947], ["Si", 0.0215, 0.4728, 0.3914], ["Si", 0.2509, 0.7795, 0.3912], ["Si", 0.4764, 0.9685, 0.3949], ["Si", 0.7849, 0.2881, 0.3953], ["Si", 0.5138, 0.5206, 0.3936], ["Si", 0.7294, 0.7216, 0.3945], ["Si", 0.1335, 0.3557, 0.3498], ["Si", 0.3786, 0.1187, 0.3558], ["Si", 0.1277, 0.8848, 0.348], ["Si", 0.3682, 0.6277, 0.3562], ["Si", 0.6309, 0.3822, 0.3553], ["Si", 0.872, 0.1263, 0.3569], ["Si", 0.6204, 0.8647, 0.3551], ["Si", 0.8887, 0.6221, 0.3571], ["Si", 0.9944, 0.2435, 0.3135], ["Si", 0.2566, 0.0072, 0.3123], ["Si", 0.9998, 0.7502, 0.3144], ["Si", 0.251, 0.499, 0.315], ["Si", 0.5031, 0.2507, 0.3168], ["Si", 0.7459, 0.9983, 0.317], ["Si", 0.4953, 0.7461, 0.3145], ["Si", 0.7572, 0.504, 0.3154], ["Si", 0.125, 0.125, 0.2751], ["Si", 0.375, 0.375, 0.2751], ["Si", 0.125, 0.625, 0.2751], ["Si", 0.375, 0.875, 0.2751], ["Si", 0.625, 0.125, 0.2751], ["Si", 0.875, 0.375, 0.2751], ["Si", 0.625, 0.625, 0.2751], ["Si", 0.875, 0.875, 0.2751], ["Si", 0.0, 0.0, 0.2358], ["Si", 0.25, 0.25, 0.2358], ["Si", 0.0, 0.5, 0.2358], ["Si", 0.25, 0.75, 0.2358], ["Si", 0.5, 0.0, 0.2358], ["Si", 0.75, 0.25, 0.2358], ["Si", 0.5, 0.5, 0.2358], ["Si", 0.75, 0.75, 0.2358], ["Si", 0.125, 0.375, 0.1965], ["Si", 0.375, 0.125, 0.1965], ["Si", 0.125, 0.875, 0.1965], ["Si", 0.375, 0.625, 0.1965], ["Si", 0.625, 0.375, 0.1965], ["Si", 0.875, 0.125, 0.1965], ["Si", 0.625, 0.875, 0.1965], ["Si", 0.875, 0.625, 0.1965], ["Si", 0.0, 0.25, 0.1572], ["Si", 0.25, 0.0, 0.1572], ["Si", 0.0, 0.75, 0.1572], ["Si", 0.25, 0.5, 0.1572], ["Si", 0.5, 0.25, 0.1572], ["Si", 0.75, 0.0, 0.1572], ["Si", 0.5, 0.75, 0.1572], ["Si", 0.75, 0.5, 0.1572], ["Si", 0.125, 0.125, 0.1179], ["Si", 0.375, 0.375, 0.1179], ["Si", 0.125, 0.625, 0.1179], ["Si", 0.375, 0.875, 0.1179], ["Si", 0.625, 0.125, 0.1179], ["Si", 0.875, 0.375, 0.1179], ["Si", 0.625, 0.625, 0.1179], ["Si", 0.875, 0.875, 0.1179], ["Si", 0.9987, 0.0004, 0.0774], ["Si", 0.25, 0.2509, 0.0764], ["Si", 0.0013, 0.4992, 0.0765], ["Si", 0.244, 0.7559, 0.0782], ["Si", 0.4988, 0.0022, 0.0785], ["Si", 0.7486, 0.254, 0.0789], ["Si", 0.5021, 0.5019, 0.0775], ["Si", 0.7487, 0.7497, 0.0754], ["Si", 0.126, 0.3728, 0.0346], ["Si", 0.384, 0.1324, 0.0374], ["Si", 0.1195, 0.8792, 0.0355], ["Si", 0.3731, 0.6312, 0.0406], ["Si", 0.6362, 0.3856, 0.0375], ["Si", 0.8699, 0.1262, 0.0398], ["Si", 0.616, 0.8777, 0.0369], ["Si", 0.8789, 0.625, 0.0351], ["Si", 0.9744, 0.2609, 0.9975], ["Si", 0.2665, 0.9953, 0.9996], ["Si", 0.0176, 0.729, 0.993], ["Si", 0.24, 0.5247, 0.9993], ["Si", 0.5315, 0.246, 0.9983], ["Si", 0.7263, 0.0219, 0.9996], ["Si", 0.4631, 0.7767, 0.9979], ["Si", 0.7804, 0.4845, 0.9926], ["O", 0.1451, 0.2023, 0.8889], ["Sr", 0.6104, 0.8855, 0.9189], ["Sr", 0.1834, 0.4559, 0.7423], ["O", 0.9155, 0.2191, 0.8149], ["Nb", 0.7938, 0.3306, 0.8278], ["O", 0.9703, 0.6378, 0.7561], ["O", 0.3634, 0.5647, 0.557], ["O", 0.1809, 0.8664, 0.7242], ["O", 0.4465, 0.4501, 0.4281], ["O", 0.3096, 0.611, 0.474], ["O", 0.477, 0.3521, 0.75], ["O", 0.4709, 0.2248, 0.8806], ["O", 0.6371, 0.8895, 0.5961], ["Nb", 0.267, 0.9283, 0.845], ["Nb", 0.3086, 0.7943, 0.7488], ["O", 0.8066, 0.3623, 0.8788], ["Sr", 0.7397, 0.9847, 0.4709], ["O", 0.7437, 0.5882, 0.7236], ["Sr", 0.2246, 0.7242, 0.9267], ["Sr", 0.919, 0.1831, 0.7401], ["O", 0.4052, 0.3783, 0.4999], ["Sr", 0.7834, 0.1841, 0.9243], ["O", 0.1662, 0.4125, 0.5021], ["O", 0.3002, 0.5031, 0.9576], ["O", 0.792, 0.7782, 0.434], ["O", 0.5343, 0.3617, 0.5713], ["O", 0.359, 0.4945, 0.8785], ["Nb", 0.0268, 0.7771, 0.7923], ["O", 0.9666, 0.9288, 0.4252], ["O", 0.2804, 0.2752, 0.4346], ["Nb", 0.7565, 0.7576, 0.5875], ["Nb", 0.5461, 0.9408, 0.5462], ["Nb", 0.5894, 0.2365, 0.7615], ["O", 0.7419, 0.5405, 0.9515], ["O", 0.6229, 0.6207, 0.4071], ["O", 0.6801, 0.4904, 0.4825], ["O", 0.7415, 0.2763, 0.441], ["O", 0.4415, 0.8983, 0.7294], ["O", 0.55, 0.0313, 0.4297], ["Nb", 0.3845, 0.3988, 0.5529], ["Sr", 0.1567, 0.227, 0.8158], ["Nb", 0.6081, 0.9588, 0.7512], ["O", 0.1255, 0.6054, 0.8717], ["O", 0.2716, 0.2747, 0.5744], ["O", 0.475, 0.9364, 0.8625], ["Sr", 0.5109, 0.2371, 0.4589], ["Sr", 0.9051, 0.6185, 0.8922], ["Nb", 0.8255, 0.4347, 0.4689], ["O", 0.6752, 0.0651, 0.8695], ["O", 0.607, 0.8287, 0.7918], ["O", 0.7705, 0.9736, 0.9583], ["O", 0.999, 0.1872, 0.9569], ["O", 0.6745, 0.8413, 0.524], ["O", 0.1907, 0.699, 0.7894], ["O", 0.4274, 0.8363, 0.5277], ["O", 0.6314, 0.2653, 0.8209], ["Sr", 0.2049, 0.0821, 0.7005], ["Sr", 0.5481, 0.6457, 0.5127], ["O", 0.9918, 0.7499, 0.9476], ["O", 0.9624, 0.4089, 0.7237], ["Sr", 0.5309, 0.5256, 0.9279], ["O", 0.3614, 0.8725, 0.4073], ["O", 0.433, 0.0284, 0.5866], ["O", 0.8154, 0.7337, 0.6353], ["O", 0.9437, 0.8891, 0.7625], ["Sr", 0.5838, 0.0336, 0.6537], ["O", 0.8366, 0.4905, 0.8089], ["Nb", 0.2653, 0.5721, 0.8422], ["Sr", 0.233, 0.7348, 0.5282], ["Sr", 0.8664, 0.7769, 0.7036], ["Nb", 0.9773, 0.7549, 0.4461], ["O", 0.1212, 0.1168, 0.4058], ["O", 0.9238, 0.0487, 0.5113], ["O", 0.5041, 0.1009, 0.7899], ["O", 0.9264, 0.0049, 0.5927], ["O", 0.6853, 0.8995, 0.7083], ["O", 0.9426, 0.0424, 0.8939], ["Sr", 0.3111, 0.3099, 0.9218], ["Sr", 0.0616, 0.245, 0.5353], ["O", 0.926, 0.7602, 0.834], ["O", 0.5757, 0.0738, 0.5143], ["O", 0.6313, 0.1364, 0.9849], ["O", 0.3164, 0.0883, 0.8388], ["O", 0.3579, 0.8816, 0.9836], ["O", 0.749, 0.1718, 0.6301], ["Nb", 0.3136, 0.1337, 0.6083], ["O", 0.956, 0.2785, 0.5966], ["O", 0.1454, 0.9402, 0.5462], ["O", 0.3434, 0.6409, 0.7272], ["O", 0.1369, 0.7423, 0.4218], ["O", 0.4957, 0.3165, 0.9596], ["O", 0.9002, 0.3886, 0.409], ["O", 0.2138, 0.0683, 0.9622], ["O", 0.7422, 0.3376, 0.7576], ["Nb", 0.2648, 0.4551, 0.462], ["O", 0.9757, 0.1158, 0.6758], ["O", 0.5038, 0.7253, 0.9562], ["O", 0.8807, 0.3667, 0.5132], ["O", 0.5807, 0.1274, 0.7192], ["O", 0.9208, 0.5837, 0.4567], ["O", 0.6109, 0.716, 0.8715], ["O", 0.694, 0.6092, 0.5706], ["Nb", 0.857, 0.5015, 0.7518], ["O", 0.1172, 0.9277, 0.818], ["Sr", 0.8521, 0.9869, 0.8298], ["Nb", 0.0884, 0.077, 0.9176], ["Nb", 0.5215, 0.1107, 0.8477], ["O", 0.1418, 0.2268, 0.7472], ["O", 0.1682, 0.0727, 0.6218], ["Nb", 0.9141, 0.1425, 0.6268], ["O", 0.0178, 0.8003, 0.4935], ["O", 0.442, 0.6237, 0.811], ["O", 0.734, 0.059, 0.7719], ["O", 0.1864, 0.9375, 0.8964], ["O", 0.3814, 0.1595, 0.6554], ["O", 0.1356, 0.6317, 0.9904], ["O", 0.8723, 0.3649, 0.9823], ["Nb", 0.5017, 0.7679, 0.8342], ["Nb", 0.981, 0.932, 0.5453], ["O", 0.1308, 0.4887, 0.4234], ["Sr", 0.5357, 0.5639, 0.7505], ["Sr", 0.7537, 0.3854, 0.5792], ["O", 0.3602, 0.8667, 0.7994], ["O", 0.9072, 0.7764, 0.5592], ["O", 0.2174, 0.4436, 0.8098], ["O", 0.3304, 0.7539, 0.863]]}, "structure_after_r2scan": {"lattice_angstrom": [[10.88, 0.0, 0.0], [0.0, 10.88, 0.0], [0.0, 0.0, 34.6]], "sites_fractional": [["Si", 0.0229, 0.0136, 0.3913], ["Si", 0.2293, 0.2155, 0.3951], ["Si", 0.0223, 0.4714, 0.3928], ["Si", 0.2514, 0.7786, 0.3924], ["Si", 0.4768, 0.9629, 0.3954], ["Si", 0.7835, 0.2879, 0.395], ["Si", 0.5159, 0.5197, 0.3938], ["Si", 0.7288, 0.7179, 0.3953], ["Si", 0.134, 0.3552, 0.3508], ["Si", 0.3797, 0.1161, 0.3567], ["Si", 0.1285, 0.8844, 0.3491], ["Si", 0.368, 0.6272, 0.357], ["Si", 0.6314, 0.3818, 0.3549], ["Si", 0.8722, 0.1254, 0.3576], ["Si", 0.6211, 0.8608, 0.3555], ["Si", 0.8909, 0.6218, 0.3583], ["Si", 0.9948, 0.2439, 0.3138], ["Si", 0.2565, 0.0067, 0.3126], ["Si", 0.0003, 0.7506, 0.3148], ["Si", 0.2512, 0.4985, 0.3153], ["Si", 0.5024, 0.2495, 0.3167], ["Si", 0.7458, 0.9972, 0.3171], ["Si", 0.4944, 0.7453, 0.3146], ["Si", 0.758, 0.5042, 0.3154], ["Si", 0.125, 0.125, 0.2751], ["Si", 0.375, 0.375, 0.2751], ["Si", 0.125, 0.625, 0.2751], ["Si", 0.375, 0.875, 0.2751], ["Si", 0.625, 0.125, 0.2751], ["Si", 0.875, 0.375, 0.2751], ["Si", 0.625, 0.625, 0.2751], ["Si", 0.875, 0.875, 0.2751], ["Si", 0.0, 0.0, 0.2358], ["Si", 0.25, 0.25, 0.2358], ["Si", 0.0, 0.5, 0.2358], ["Si", 0.25, 0.75, 0.2358], ["Si", 0.5, 0.0, 0.2358], ["Si", 0.75, 0.25, 0.2358], ["Si", 0.5, 0.5, 0.2358], ["Si", 0.75, 0.75, 0.2358], ["Si", 0.125, 0.375, 0.1965], ["Si", 0.375, 0.125, 0.1965], ["Si", 0.125, 0.875, 0.1965], ["Si", 0.375, 0.625, 0.1965], ["Si", 0.625, 0.375, 0.1965], ["Si", 0.875, 0.125, 0.1965], ["Si", 0.625, 0.875, 0.1965], ["Si", 0.875, 0.625, 0.1965], ["Si", 0.0, 0.25, 0.1572], ["Si", 0.25, 0.0, 0.1572], ["Si", 0.0, 0.75, 0.1572], ["Si", 0.25, 0.5, 0.1572], ["Si", 0.5, 0.25, 0.1572], ["Si", 0.75, 0.0, 0.1572], ["Si", 0.5, 0.75, 0.1572], ["Si", 0.75, 0.5, 0.1572], ["Si", 0.125, 0.125, 0.1179], ["Si", 0.375, 0.375, 0.1179], ["Si", 0.125, 0.625, 0.1179], ["Si", 0.375, 0.875, 0.1179], ["Si", 0.625, 0.125, 0.1179], ["Si", 0.875, 0.375, 0.1179], ["Si", 0.625, 0.625, 0.1179], ["Si", 0.875, 0.875, 0.1179], ["Si", 0.9981, 0.0003, 0.0782], ["Si", 0.249, 0.2506, 0.0772], ["Si", 0.0005, 0.4989, 0.0769], ["Si", 0.2433, 0.7552, 0.0785], ["Si", 0.4979, 0.0021, 0.0789], ["Si", 0.748, 0.254, 0.0795], ["Si", 0.5017, 0.502, 0.0784], ["Si", 0.7478, 0.7497, 0.0762], ["Si", 0.1238, 0.3704, 0.0354], ["Si", 0.3793, 0.1299, 0.0383], ["Si", 0.1157, 0.8771, 0.0365], ["Si", 0.3725, 0.6284, 0.0416], ["Si", 0.6322, 0.3839, 0.039], ["Si", 0.8677, 0.124, 0.041], ["Si", 0.6145, 0.8756, 0.0378], ["Si", 0.8749, 0.6234, 0.0362], ["Si", 0.9702, 0.2589, 0.9994], ["Si", 0.262, 0.9914, 0.0015], ["Si", 0.0151, 0.7258, 0.9951], ["Si", 0.238, 0.5228, 0.0011], ["Si", 0.5256, 0.2446, 0.001], ["Si", 0.7223, 0.0226, 0.0014], ["Si", 0.461, 0.7746, 0.9996], ["Si", 0.7755, 0.4811, 0.9951], ["O", 0.1388, 0.1993, 0.8906], ["Sr", 0.6106, 0.8808, 0.9207], ["Sr", 0.2034, 0.424, 0.7419], ["O", 0.9078, 0.2169, 0.8155], ["Nb", 0.7871, 0.3305, 0.8272], ["O", 0.9621, 0.6562, 0.7579], ["O", 0.3533, 0.5632, 0.5562], ["O", 0.1618, 0.8564, 0.7307], ["O", 0.4476, 0.447, 0.428], ["O", 0.3179, 0.6088, 0.4728], ["O", 0.4619, 0.356, 0.7539], ["O", 0.4769, 0.2239, 0.8854], ["O", 0.6263, 0.8893, 0.5971], ["Nb", 0.268, 0.9271, 0.8485], ["Nb", 0.3004, 0.7928, 0.7521], ["O", 0.7985, 0.3598, 0.8784], ["Sr", 0.7375, 0.9809, 0.4712], ["O", 0.7433, 0.5898, 0.7261], ["Sr", 0.2221, 0.72, 0.9287], ["Sr", 0.9134, 0.1847, 0.7399], ["O", 0.4202, 0.3828, 0.4983], ["Sr", 0.7764, 0.1841, 0.9254], ["O", 0.1913, 0.4072, 0.5061], ["O", 0.2946, 0.5023, 0.9585], ["O", 0.789, 0.7801, 0.4345], ["O", 0.5122, 0.3562, 0.5728], ["O", 0.3549, 0.4926, 0.8783], ["Nb", 0.0274, 0.7946, 0.792], ["O", 0.9669, 0.9291, 0.4264], ["O", 0.2822, 0.2723, 0.4353], ["Nb", 0.7446, 0.756, 0.5881], ["Nb", 0.54, 0.9388, 0.5468], ["Nb", 0.5781, 0.2394, 0.7633], ["O", 0.7347, 0.535, 0.9538], ["O", 0.6251, 0.6161, 0.4109], ["O", 0.6888, 0.4772, 0.4938], ["O", 0.7353, 0.2788, 0.4407], ["O", 0.4212, 0.9092, 0.7311], ["O", 0.5496, 0.023, 0.4312], ["Nb", 0.3693, 0.3977, 0.5498], ["Sr", 0.1489, 0.2115, 0.8169], ["Nb", 0.5911, 0.964, 0.7525], ["O", 0.1227, 0.5996, 0.8737], ["O", 0.2601, 0.2696, 0.5737], ["O", 0.4699, 0.9325, 0.8647], ["Sr", 0.5077, 0.2295, 0.4568], ["Sr", 0.9029, 0.6193, 0.892], ["Nb", 0.8251, 0.4329, 0.4684], ["O", 0.6683, 0.0592, 0.8718], ["O", 0.5984, 0.8326, 0.7924], ["O", 0.7663, 0.9759, 0.9597], ["O", 0.9946, 0.186, 0.9585], ["O", 0.6709, 0.8378, 0.5261], ["O", 0.187, 0.7035, 0.7941], ["O", 0.4217, 0.8345, 0.5279], ["O", 0.6243, 0.2608, 0.823], ["Sr", 0.1965, 0.0683, 0.6991], ["Sr", 0.5397, 0.6409, 0.5095], ["O", 0.9893, 0.7429, 0.9493], ["O", 0.9673, 0.4122, 0.7312], ["Sr", 0.5256, 0.5217, 0.93], ["O", 0.3615, 0.8695, 0.4098], ["O", 0.4299, 0.0282, 0.5878], ["O", 0.7982, 0.7382, 0.6369], ["O", 0.935, 0.9086, 0.7649], ["Sr", 0.5721, 0.0361, 0.6533], ["O", 0.8363, 0.4945, 0.8115], ["Nb", 0.2582, 0.5685, 0.8424], ["Sr", 0.2285, 0.7318, 0.5254], ["Sr", 0.8528, 0.7844, 0.7044], ["Nb", 0.9746, 0.7545, 0.4457], ["O", 0.1214, 0.1156, 0.4082], ["O", 0.9177, 0.0434, 0.5134], ["O", 0.4914, 0.1054, 0.7917], ["O", 0.9189, 0.9956, 0.5945], ["O", 0.6682, 0.903, 0.7099], ["O", 0.9359, 0.0416, 0.8949], ["Sr", 0.3057, 0.3092, 0.9222], ["Sr", 0.0643, 0.2349, 0.5331], ["O", 0.9317, 0.7711, 0.8344], ["O", 0.5737, 0.0713, 0.5154], ["O", 0.6279, 0.1378, 0.9876], ["O", 0.3189, 0.0896, 0.8448], ["O", 0.3546, 0.8783, 0.9859], ["O", 0.7381, 0.1653, 0.6301], ["Nb", 0.3078, 0.1334, 0.6079], ["O", 0.9428, 0.2716, 0.5925], ["O", 0.1373, 0.9317, 0.548], ["O", 0.3416, 0.6424, 0.7305], ["O", 0.1398, 0.7422, 0.4244], ["O", 0.4856, 0.3156, 0.9626], ["O", 0.8997, 0.3867, 0.4093], ["O", 0.2061, 0.0608, 0.9638], ["O", 0.7304, 0.3432, 0.7618], ["Nb", 0.2734, 0.4521, 0.4613], ["O", 0.9683, 0.1254, 0.6741], ["O", 0.5009, 0.7231, 0.9576], ["O", 0.9004, 0.3588, 0.5079], ["O", 0.567, 0.1345, 0.7204], ["O", 0.9136, 0.5842, 0.4569], ["O", 0.6121, 0.7161, 0.8714], ["O", 0.6784, 0.6082, 0.5728], ["Nb", 0.8614, 0.5141, 0.7557], ["O", 0.1228, 0.9399, 0.8185], ["Sr", 0.8402, 0.9897, 0.8304], ["Nb", 0.0806, 0.0749, 0.9193], ["Nb", 0.5167, 0.1127, 0.8503], ["O", 0.1389, 0.2116, 0.7477], ["O", 0.1693, 0.0609, 0.623], ["Nb", 0.9022, 0.1413, 0.6247], ["O", 0.0081, 0.7978, 0.494], ["O", 0.4375, 0.6226, 0.8123], ["O", 0.7178, 0.0639, 0.7728], ["O", 0.1797, 0.9336, 0.8977], ["O", 0.3717, 0.1656, 0.6553], ["O", 0.1353, 0.6318, 0.9935], ["O", 0.8684, 0.3627, 0.9848], ["Nb", 0.4975, 0.7668, 0.8355], ["Nb", 0.9732, 0.923, 0.5463], ["O", 0.1266, 0.4833, 0.4272], ["Sr", 0.5359, 0.5638, 0.7515], ["Sr", 0.7341, 0.3863, 0.5679], ["O", 0.3579, 0.8659, 0.8017], ["O", 0.8993, 0.7682, 0.5614], ["O", 0.2092, 0.4376, 0.8109], ["O", 0.3285, 0.7522, 0.8652]]}, "definitions": "The barrier for holes is the channel's valence edge less the insulator's, and that for electrons is the insulator's conduction edge less the channel's. By our own rule, the glass's valence edge passes over one filled level for every 20 anions, which in oxides usually puts it 0.2 to 0.7 eV under the highest, and with nitrogen can put it further. Its conduction edge passes over up to as many empty levels that are spread over fewer than ten atoms.", "run_times": ["r²SCAN and HSE06 on the channel's crystal in our DFT code (8 atoms): 26 s on 16 vCPUs (Intel Xeon).", "melt, quench and vibrations of the glass with PET-MAD, 6 runs (99 atoms): 1,498 to 3,215 s each on 4 vCPUs (AMD EPYC).", "r²SCAN relaxation of the glass in our DFT code, 6 runs (99 atoms): 225 to 737 s each on 16 vCPUs (AMD EPYC, Intel Xeon).", "levels of the glass in our DFT code, once with HSE06 and twice with dielectric-dependent PBE0, 6 runs (99 atoms): 317 to 440 s each on 16 vCPUs (AMD EPYC, Intel Xeon).", "melt and quench of the insulator on the channel with PET-MAD, 10 runs (214 atoms): 796 to 1,332 s each on 16 vCPUs (AMD EPYC, Intel Xeon).", "r²SCAN relaxation of the stack in our DFT code, 10 runs (214 atoms): 146 to 898 s each on 16 vCPUs (AMD EPYC, Intel Xeon)."]}